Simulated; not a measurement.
{"series": "Crystals in I4/mmm with 2 Ni, 1 Y and 2 X in the primitive cell: Hall coefficients", "what_changes": "the element X, and at times its site or the structure's type", "about": "These values are gathered from the members' own records, and the series may have further members that aren't given here. A pair of members is compared in the methods that have both. The methods disagree on it if two put it in opposite orders, each by more than any stated margin, and it's otherwise too close to tell if one is within that margin. Signs are counted likewise. A percentage is null where the mean size is within the margin. Agreement between methods doesn't show that they're right.", "quantities": [{"quantity": "the mean weak-field Hall coefficient at 295 K, for equal mean free paths, in 1e-10 m³/C", "methods_and_checks": ["Plane-wave PAW DFT, on perfect crystals at zero pressure, some of which may really be disordered, or stable only at another pressure or temperature. The main method is r²SCAN. Every method takes the main one's 0 K lattice. The transport is semiclassical, and the scattering isn't calculated: all states are assumed to have equal paths. The mean is a third of the Hall tensor's trace, and is negative for electrons. Our Hall coefficients missed their lab check, which was fixed beforehand for equal paths. In 15 nonmagnetic compounds at room temperature, two of them silicides and none an aluminide, the main method's differed from the measured ones by a median 59%, with one sign wrong, and 5 of 14 elements' signs were wrong too. For equal times the compounds' differed by 57%, with no sign wrong. With the phonons' own scattering they differed by 39%, with no sign wrong, in the 14 that gave a value. Most of the measurements are of films or were read off figures, and three doubtful ones were left out. Other studies of three of our worst misses, which we looked for only afterwards, differ from those used by up to tenfold and lie nearer to ours, so these figures may overstate our errors up to twofold."], "members": [{"member": "YNi2Si2 (I4/mmm)", "note": "The mean Hall coefficient's sign depends on the scattering: r²SCAN's for equal paths is the opposite of that for equal times, and so may be wrong. In r²SCAN its bands' parts of the mean Hall coefficient for equal paths nearly cancel, so unequal scattering could change even its sign.", "r²SCAN": -0.079, "PBEsol": -0.024, "LAK": -0.19, "HSE06": -0.04, "r²SCAN with spin–orbit coupling": -0.097}, {"member": "YNi2P2 (I4/mmm)", "note": "In HSE06 the program warned of a possible lower state, with a gap or unpaired spins, though true metals can get that warning too. None was searched for.", "r²SCAN": 2.94, "PBEsol": 2.88, "LAK": 2.91, "HSE06": 2.77, "r²SCAN with spin–orbit coupling": 2.93}, {"member": "YNi2Ge2 (I4/mmm)", "note": "In HSE06 the program warned of a possible lower state, with a gap or unpaired spins, though true metals can get that warning too. None was searched for. In r²SCAN its bands' parts of the mean Hall coefficient for equal paths nearly cancel, so unequal scattering could change even its sign.", "r²SCAN": 0.277, "PBEsol": 0.333, "LAK": 0.33, "HSE06": 0.16, "r²SCAN with spin–orbit coupling": 0.311}], "agreement": {"margin": 0.05, "all methods": {"on_each_member's_sign": {"agree": 2, "disagree": 0, "too_close_to_tell": 1}, "on_each_pair's_order": {"agree": 3, "disagree": 0}}, "PBEsol against r²SCAN": {"on_each_member's_sign": {"agree": 2, "disagree": 0, "too_close_to_tell": 1}, "on_each_pair's_order": {"agree": 3, "disagree": 0}, "mean_difference": 0.017, "mean_absolute_difference_as_percent_of_the_mean_size": 5.2, "mean_absolute_difference_in_changes_between_members_as_percent_of_their_mean_size": 3.8}, "LAK against r²SCAN": {"on_each_member's_sign": {"agree": 3, "disagree": 0}, "on_each_pair's_order": {"agree": 3, "disagree": 0}, "mean_difference": -0.0293, "mean_absolute_difference_as_percent_of_the_mean_size": 5.9, "mean_absolute_difference_in_changes_between_members_as_percent_of_their_mean_size": 5.4}, "HSE06 against r²SCAN": {"on_each_member's_sign": {"agree": 2, "disagree": 0, "too_close_to_tell": 1}, "on_each_pair's_order": {"agree": 3, "disagree": 0}, "mean_difference": -0.0827, "mean_absolute_difference_as_percent_of_the_mean_size": 9.9, "mean_absolute_difference_in_changes_between_members_as_percent_of_their_mean_size": 6.9}, "r²SCAN with spin–orbit coupling against r²SCAN": {"on_each_member's_sign": {"agree": 3, "disagree": 0}, "on_each_pair's_order": {"agree": 3, "disagree": 0}, "mean_difference": 0.002, "mean_absolute_difference_as_percent_of_the_mean_size": 1.9, "mean_absolute_difference_in_changes_between_members_as_percent_of_their_mean_size": 1.7}}}, {"quantity": "the mean weak-field Hall coefficient at 295 K, for equal relaxation times, in 1e-10 m³/C", "methods_and_checks": ["Plane-wave PAW DFT, on perfect crystals at zero pressure, some of which may really be disordered, or stable only at another pressure or temperature. The main method is r²SCAN. Every method takes the main one's 0 K lattice. The transport is semiclassical, and the scattering isn't calculated: all states are assumed to have equal times. The mean is a third of the Hall tensor's trace, and is negative for electrons. Our Hall coefficients missed their lab check, which was fixed beforehand for equal paths. In 15 nonmagnetic compounds at room temperature, two of them silicides and none an aluminide, the main method's differed from the measured ones by a median 59%, with one sign wrong, and 5 of 14 elements' signs were wrong too. For equal times the compounds' differed by 57%, with no sign wrong. With the phonons' own scattering they differed by 39%, with no sign wrong, in the 14 that gave a value. Most of the measurements are of films or were read off figures, and three doubtful ones were left out. Other studies of three of our worst misses, which we looked for only afterwards, differ from those used by up to tenfold and lie nearer to ours, so these figures may overstate our errors up to twofold."], "members": [{"member": "YNi2Si2 (I4/mmm)", "note": "The mean Hall coefficient's sign depends on the scattering: r²SCAN's for equal paths is the opposite of that for equal times, and so may be wrong. In r²SCAN its bands' parts of the mean Hall coefficient for equal paths nearly cancel, so unequal scattering could change even its sign.", "r²SCAN": 0.421, "PBEsol": 0.455, "LAK": 0.404, "HSE06": 0.522, "r²SCAN with spin–orbit coupling": 0.463}, {"member": "YNi2P2 (I4/mmm)", "note": "In HSE06 the program warned of a possible lower state, with a gap or unpaired spins, though true metals can get that warning too. None was searched for.", "r²SCAN": 1.33, "PBEsol": 1.34, "LAK": 1.34, "HSE06": 1.34, "r²SCAN with spin–orbit coupling": 1.34}, {"member": "YNi2Ge2 (I4/mmm)", "note": "In HSE06 the program warned of a possible lower state, with a gap or unpaired spins, though true metals can get that warning too. None was searched for. In r²SCAN its bands' parts of the mean Hall coefficient for equal paths nearly cancel, so unequal scattering could change even its sign.", "r²SCAN": 0.993, "PBEsol": 0.979, "LAK": 1.03, "HSE06": 0.948, "r²SCAN with spin–orbit coupling": 1.05}], "agreement": {"margin": 0.05, "all methods": {"on_each_member's_sign": {"agree": 3, "disagree": 0}, "on_each_pair's_order": {"agree": 3, "disagree": 0}}, "PBEsol against r²SCAN": {"on_each_member's_sign": {"agree": 3, "disagree": 0}, "on_each_pair's_order": {"agree": 3, "disagree": 0}, "mean_difference": 0.01, "mean_absolute_difference_as_percent_of_the_mean_size": 2.1, "mean_absolute_difference_in_changes_between_members_as_percent_of_their_mean_size": 5.3}, "LAK against r²SCAN": {"on_each_member's_sign": {"agree": 3, "disagree": 0}, "on_each_pair's_order": {"agree": 3, "disagree": 0}, "mean_difference": 0.01, "mean_absolute_difference_as_percent_of_the_mean_size": 2.3, "mean_absolute_difference_in_changes_between_members_as_percent_of_their_mean_size": 5.9}, "HSE06 against r²SCAN": {"on_each_member's_sign": {"agree": 3, "disagree": 0}, "on_each_pair's_order": {"agree": 3, "disagree": 0}, "mean_difference": 0.022, "mean_absolute_difference_as_percent_of_the_mean_size": 5.7, "mean_absolute_difference_in_changes_between_members_as_percent_of_their_mean_size": 16.1}, "r²SCAN with spin–orbit coupling against r²SCAN": {"on_each_member's_sign": {"agree": 3, "disagree": 0}, "on_each_pair's_order": {"agree": 3, "disagree": 0}, "mean_difference": 0.0363, "mean_absolute_difference_as_percent_of_the_mean_size": 4.0, "mean_absolute_difference_in_changes_between_members_as_percent_of_their_mean_size": 5.2}}}, {"quantity": "the transverse magnetoresistance at 295 K, in 10 T and for a path of 10 nm, in %", "methods_and_checks": ["Plane-wave PAW DFT, on perfect crystals at zero pressure, some of which may really be disordered, or stable only at another pressure or temperature. The main method is r²SCAN. Every method takes the main one's 0 K lattice. The transport is semiclassical, and the scattering isn't calculated: all states are assumed to have equal paths. It's a mean over three axes at right angles, and has no lab check."], "members": [{"member": "YNi2Si2 (I4/mmm)", "r²SCAN": 0.84, "PBEsol": 0.84, "LAK": 0.88, "HSE06": 0.88, "r²SCAN with spin–orbit coupling": 0.78}, {"member": "YNi2P2 (I4/mmm)", "note": "In HSE06 the program warned of a possible lower state, with a gap or unpaired spins, though true metals can get that warning too. None was searched for.", "r²SCAN": 0.62, "PBEsol": 0.67, "LAK": 0.59, "HSE06": 0.52, "r²SCAN with spin–orbit coupling": 0.61}, {"member": "YNi2Ge2 (I4/mmm)", "note": "In HSE06 the program warned of a possible lower state, with a gap or unpaired spins, though true metals can get that warning too. None was searched for.", "r²SCAN": 0.92, "PBEsol": 0.92, "LAK": 0.94, "HSE06": 0.95, "r²SCAN with spin–orbit coupling": 0.85}], "agreement": {"margin": 0.01, "all methods": {"on_each_member's_sign": {"agree": 3, "disagree": 0}, "on_each_pair's_order": {"agree": 3, "disagree": 0}}, "PBEsol against r²SCAN": {"on_each_member's_sign": {"agree": 3, "disagree": 0}, "on_each_pair's_order": {"agree": 3, "disagree": 0}, "mean_difference": 0.0167, "mean_absolute_difference_as_percent_of_the_mean_size": 2.1, "mean_absolute_difference_in_changes_between_members_as_percent_of_their_mean_size": 16.7}, "LAK against r²SCAN": {"on_each_member's_sign": {"agree": 3, "disagree": 0}, "on_each_pair's_order": {"agree": 3, "disagree": 0}, "mean_difference": 0.01, "mean_absolute_difference_as_percent_of_the_mean_size": 3.8, "mean_absolute_difference_in_changes_between_members_as_percent_of_their_mean_size": 23.3}, "HSE06 against r²SCAN": {"on_each_member's_sign": {"agree": 3, "disagree": 0}, "on_each_pair's_order": {"agree": 3, "disagree": 0}, "mean_difference": -0.01, "mean_absolute_difference_as_percent_of_the_mean_size": 7.1, "mean_absolute_difference_in_changes_between_members_as_percent_of_their_mean_size": 46.7}, "r²SCAN with spin–orbit coupling against r²SCAN": {"on_each_member's_sign": {"agree": 3, "disagree": 0}, "on_each_pair's_order": {"agree": 3, "disagree": 0}, "mean_difference": -0.0467, "mean_absolute_difference_as_percent_of_the_mean_size": 5.9, "mean_absolute_difference_in_changes_between_members_as_percent_of_their_mean_size": 20.0}}}]}